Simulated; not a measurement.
{"formula": "LiAgPdBr6", "space_group": "P-31c", "property": "orbital make-up of the electronic states", "method": {"name": "r²SCAN+rVV10, with Löwdin's projections of the states", "program": "our DFT code", "known_error": "In our tests on 61 crystals, our DFT code and VASP agreed within 0.05 eV on a centre and 1 point on a share nine times in ten, but another choice of orbitals often changes a share by 10 to 60% of itself, and typically moves a centre by 0.1 eV, or by 0.3 for an early metal's d and 0.7 for a metal's p."}, "notes": ["Our DFT code projects the states on free atoms' orbitals, made orthogonal by Löwdin's method, and our own script averages over energy, so counts and shares are approximate.", "A shell's centre is the mean energy of the middle 80% of its filled states, over all its element's atoms, and its marks are the means around their 10% and 90% points. Its count includes its share of the bonds, so a formally empty shell has one too.", "Energies are from the valence-band top, and states are counted down to −12 eV, or −17 for Br 4p. A shell may have gaps between its marks, so its centre is a mean and needn't be a level. Weight in a distant band can pull a mark far out, and the centre too.", "The shares of the highest filled and the lowest empty state are means over any states that are degenerate with them. Those within 0.3 eV can differ, since a flatter band nearby can outweigh that state.", "The rest of the states lies in shells that aren't named, such as most elements' outer s, or in no orbital, as between the atoms. Most metals' empty p shells aren't projected on, so their neighbours' counts and shares take in part of that weight.", "These states are calculated without spin–orbit coupling, which would split Br 4p.", "The remaining notes are on the crystal's structure and ground state.", "r²SCAN+rVV10 puts Cu's and Ag's filled d levels too high, so such a compound's gap is typically 1 to 2 eV too narrow, and can close."], "structure": {"cell": {"a": 6.556, "c": 12.067}, "sites": [["Li", "2c", "1/3", "2/3", 0.25], ["Ag", "2b", 0, 0, 0], ["Pd", "2d", "2/3", "1/3", 0.25], ["Br", "12i", 0.0187, 0.3606, 0.6297]], "relaxed_in": "r²SCAN+rVV10", "starting_structure": "a calculated one from the Alexandria database"}, "values": {"filled_shells": {"Ag 4d": {"electrons_per_atom": 9.8, "centre_eV": -2.71, "lower_mark_eV": -3.9, "upper_mark_eV": -1.0}, "Pd 4d": {"electrons_per_atom": 8.6, "centre_eV": -3.69, "lower_mark_eV": -4.9, "upper_mark_eV": -1.4}, "Br 4p": {"electrons_per_atom": 5.4, "centre_eV": -2.14, "lower_mark_eV": -4.6, "upper_mark_eV": -0.5}}, "shares_within_0.3_eV_of_the_valence_band_top_percent": {"Br 4p": 76, "Ag 4d": 19, "Pd 4d": 3, "the rest": 1}, "shares_within_0.3_eV_of_the_conduction_band_bottom_percent": {"Br 4p": 62, "Pd 4d": 31, "Ag 4d": 1, "the rest": 5}, "shares_of_the_highest_filled_state_percent": {"Br 4p": 74, "Ag 4d": 22, "Pd 4d": 3, "the rest": 1}, "shares_of_the_lowest_empty_state_percent": {"Br 4p": 61, "Pd 4d": 32, "the rest": 7}}, "ground_state": {"method": "r²SCAN+rVV10", "program": "our DFT code", "energy_above_hull_meV_per_atom": 15, "magnetic_order": "none"}, "run_times": {"this_property": ["Our DFT code, r²SCAN+rVV10 single point with density of states (18 atoms, 75 k-points, 500-point k-mesh for the density of states): 40 s on 16 vCPUs (Intel Xeon)."]}}